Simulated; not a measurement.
{"formula": "Fr2RbTlBr6", "space_group": "Fm-3m", "property": "relaxed structure and formation energy", "method": {"name": "r²SCAN+rVV10", "program": "dft", "known_error": "On compounds with a large volume per atom in our tests, it missed measured formation enthalpies by 0.06 eV per atom and volumes by 1.7% on average."}, "notes": ["A learned potential took the relaxation's first steps, and DFT finished it. No distortion of lower symmetry was looked for, except any that an order of spins or orbitals brings, so the crystal may be unstable against one.", "The values with spin–orbit coupling rest on a further run, with no atom moved. All the others leave it out.", "The hull is built from a list of measured and predicted phases of these elements, in the same method. Most of those were relaxed by a learned potential and then loosely by DFT, which in a few left the potential's cell as it was.", "Our list of phases has no other structure of this formula, so none was compared.", "Nearly all the compounds of Fr from which the hull is built are copies of like elements' compounds, so a missing competing phase is likelier than usual.", "Francium has no stable isotope, so this crystal is radioactive.", "The gap of a halide in r²SCAN+rVV10 is typically 25 to 35% too narrow, by our tests."], "values": {"formation_energy_eV_per_atom": -1.445, "energy_above_hull_meV_per_atom": 40, "band_gap_eV": 2.06, "gap_is_direct": true, "least_direct_gap_eV": 2.06, "density_g_per_cm3": 4.92, "volume_Å3_per_atom": 40.98, "magnetic_order": "none", "formation_energy_with_spin_orbit_eV_per_atom": -1.435, "band_gap_with_spin_orbit_eV": 1.98, "least_direct_gap_with_spin_orbit_eV": 1.98, "dimensions_of_bonding": 3, "is_polar": false, "nearest_neighbours_Å": {"Tl–Br": 2.73, "Rb–Br": 3.16, "Fr–Br": 4.17}, "neighbours": {"Fr": "12 Br at 4.17 Å [FrBr₁₂ cuboctahedron]", "Rb": "6 Br at 3.16 Å [RbBr₆ octahedron]", "Tl": "6 Br at 2.73 Å [TlBr₆ octahedron]", "Br": "1 Tl at 2.73 Å, 1 Rb at 3.16 Å and 4 Fr at 4.17 Å"}, "lowest_mixture_of_other_formulas": [{"formula": "Fr3Tl2Br9", "space_group": "R-3c", "share_of_atoms": 0.7, "formation_energy_eV_per_atom": -1.268, "structure_is_by_analogy": true}, {"formula": "RbBr", "space_group": "Pm-3m", "share_of_atoms": 0.2, "formation_energy_eV_per_atom": -1.985, "structure_is_from": "the Materials Project"}, {"formula": "FrBr", "space_group": "Pm-3m", "share_of_atoms": 0.1, "formation_energy_eV_per_atom": -1.992, "structure_is_by_analogy": true}], "energy_above_that_mixture_meV_per_atom": 40}, "structure": {"cell": {"a": 11.79}, "sites": [["Fr", "8c", 0.25, 0.25, 0.25], ["Rb", "4a", 0, 0, 0], ["Tl", "4b", 0.5, 0.5, 0.5], ["Br", "24e", 0.2683, 0, 0]], "relaxed_in": "r²SCAN+rVV10", "before_relaxation": {"source": "a guess, made by putting other elements into another crystal's structure, with its cell estimated from like compounds, by learned potentials and a fit to DFT's volumes", "space_group": "Fm-3m", "cell": {"a": 12.017}, "sites": [["Fr", "8c", 0.25, 0.25, 0.25], ["Rb", "4a", 0, 0, 0], ["Tl", "4b", 0.5, 0.5, 0.5], ["Br", "24e", 0.2688, 0, 0]]}}, "notes_on_the_results": {"notes": ["The formation energy is relative to bcc Fr (a calculated form, as the solid has never been made), bcc Rb, hcp Tl and solid Br₂.", "The RbBr in the mixture lies 3 meV per atom below its usual form, which is in space group Fm-3m (COD 9009737).", "The relaxed crystal is itself among the listed phases, one built by analogy with a form of Cs₂RbTlBr₆.", "No moments survive from a start with parallel spins.", "The band gap is direct, at Γ."]}, "run_times": {"relaxation_and_ground_state": ["The learned potential PET-MAD, first guess at the structure, which DFT may not use (10 atoms): 12 s on 4 vCPUs (AMD EPYC).", "r²SCAN+rVV10 single point, 2 runs (10 atoms): 20 s (16 k-points) and 63 s (3×3×3 k-mesh, spin-polarised) on 4 vCPUs (Intel Xeon).", "r²SCAN+rVV10 relaxation (10 atoms, 3×3×3 k-mesh, 5 steps): 1.7 min on 4 vCPUs (Intel Xeon).", "r²SCAN+rVV10 relaxation (10 atoms, 5×5×5 k-mesh, 2 steps): 12 s on 16 vCPUs (Intel Xeon).", "r²SCAN+rVV10 single point with band energies, 2 runs (10 atoms, 3×3×3 k-mesh): 28 s (bands at 2 k-points) and 34 s (bands at 22 k-points) on 4 vCPUs (Intel Xeon).", "r²SCAN+rVV10+SOC single point with band energies (10 atoms, 16 k-points, bands at 6 k-points): 48 s on 16 vCPUs (Intel Xeon).", "Together these used 33 vCPU-minutes."]}}